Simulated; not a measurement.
{"formula": "BaSrHf2O6", "space_group": "I-42m", "property": "Bader charges", "method": {"name": "r²SCAN, with Bader's analysis of the density", "program": "our DFT code", "known_error": "In our tests on over 100 crystals, our DFT code's and VASP's mean charges of an element differed by 0.01 e in the median, and by about 0.3 e at most, in perchlorates, where our DFT code's match a calculation with all the electrons."}, "notes": ["A Bader charge is not an oxidation state: in a salt it's usually smaller, and in an alloy it also counts how the atoms share the space.", "Our own script averages the atoms' charges, and gives any maximum of the density on a bond between two like atoms of a non-metal or metalloid to those atoms.", "The values leave out spin–orbit coupling.", "The remaining notes are on the crystal's structure and ground state.", "The gap in r²SCAN is typically 20 to 30% too narrow, by our tests."], "structure": {"cell": {"a": 5.824, "c": 8.34}, "sites": [["Ba", "2a", 0, 0, 0], ["Sr", "2b", 0, 0, 0.5], ["Hf", "4d", 0, 0.5, 0.25], ["O", "4c", 0, 0.5, 0], ["O", "8i", 0.212, 0.212, 0.2595]], "relaxed_in": "r²SCAN", "starting_structure": "a calculated one from the Alexandria database"}, "values": {"mean_charges_e": {"Ba": 1.56, "Sr": 1.63, "Hf": 2.68, "O": -1.43}, "mean_basin_volumes_Å3": {"Ba": 21.6, "Sr": 17.0, "Hf": 9.8, "O": 13.9}}, "ground_state": {"method": "r²SCAN", "program": "our DFT code", "energy_above_hull_meV_per_atom": 14, "magnetic_order": "none"}, "run_times": {"this_property": ["Our DFT code, r²SCAN single point with Bader charges (10 atoms, 7×7×7 k-mesh): 16 s on 4 vCPUs (AMD EPYC)."]}}